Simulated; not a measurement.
{"formula": "Sr2Mn3(HPO4)2(PO4)2", "space_group": "P2_1/c", "property": "surface energy and band edges", "of": {"face": "(1 0 -1)", "termination": "O, with O at 0.12 Å and Sr at 0.93 Å beneath it as cut"}, "method": {"name": "r²SCAN+U (U = 1.7 eV on Mn) on a slab, with HSE06 for the band edges that are marked so", "program": "dft", "known_error": "Magnets with a gap are untested, and on ten faces of other crystals ionisation energies were on average 0.8 eV too low in r²SCAN and 0.4 eV off in HSE06, and up to 1.7 and 1.1 too low. No slab in those tests had a U."}, "notes": ["The slab was started in the crystal's magnetic order, and no other was tried at the face.", "The band edges are the crystal's own, and leave out the face's states in the gap.", "The moments are sizes, for each element's outermost atoms, however deep those lie. Each is within a sphere whose radius is about 0.4 of its atom's shortest bond, so a change in that bond at the face changes the value by that alone.", "The cut isn't flat, but goes round some atoms.", "The cut breaks 10.2 Mn–O (2.12 to 2.46 Å) and 8.2 Sr–O (2.58 to 2.80 Å) bonds per nm², for the two new faces together.", "With a U, the d or f electrons at a face may have several states, and no other was sought.", "The slab is bare and stoichiometric. A learned potential (PET-OMat) chose its cut and starting positions, from which r²SCAN+U relaxed it, with its middle held. A reconstruction may have been missed.", "The remaining notes are on the crystal's structure and ground state.", "In our tests on oxides of divalent Mn or Ni, the gap in r²SCAN with a U was mostly too narrow, by up to 1.8 eV.", "r²SCAN+U can choose the wrong magnetic order, or give one to a crystal that really has none."], "caution": "Some of these results are doubtful; see the notes after them.", "structure": {"cell": {"a": 7.86, "b": 8.758, "c": 9.655, "beta": 101.67}, "sites": [["Sr", "4e", 0.4265, 0.0231, 0.2662], ["Mn", "2a", 0, 0, 0], ["Mn", "4e", 0.106, 0.6437, 0.0952], ["H", "4e", 0.3954, 0.1575, 0.9285], ["P", "4e", 0.144, 0.2029, 0.7305], ["P", "4e", 0.3503, 0.7155, 0.438], ["O", "4e", 0.0601, 0.1799, 0.8601], ["O", "4e", 0.063, 0.0945, 0.6091], ["O", "4e", 0.1205, 0.1293, 0.1849], ["O", "4e", 0.2427, 0.6246, 0.5244], ["O", "4e", 0.299, 0.6965, 0.2783], ["O", "4e", 0.3419, 0.1715, 0.7746], ["O", "4e", 0.3513, 0.6167, 0.9855], ["O", "4e", 0.4563, 0.1547, 0.0331]], "relaxed_in": "r²SCAN+U (U = 1.7 eV on Mn)", "starting_structure": "a measured one from the Crystallography Open Database", "slab": {"atoms": 162, "thickness_A": 20.0, "surface_cell": {"a": 8.76, "b": 11.15, "gamma": 90.0}}}, "values": {"surface_energy_J_per_m2": 0.87, "ionisation_energy_eV": 6.55, "electron_affinity_eV": 2.35, "ionisation_energy_hse06_eV": 7.28, "electron_affinity_hse06_eV": 2.04, "gap_at_face_eV": 3.72, "empty_surface_states_below_conduction_bottom_eV": 0.48, "tensile_surface_stress_averaged_over_directions_N_per_m": 0.0, "outer_atoms_move_out_from_slab_middle_A": {"O": -0.7}, "moment_within_spheres_of_topmost_atoms_μB": {"Mn": 4.1}, "their_moment_within_spheres_in_the_crystal_μB": {"Mn": 4.27}}, "ground_state": {"method": "r²SCAN+U", "program": "dft", "energy_above_hull_meV_per_atom": 0, "magnetic_order": "antiferromagnetic"}, "notes_on_the_results": {"notes": ["Relaxing moves O atoms by up to 1.6 Å, so the values are of a face that has rearranged, and may no longer end as it was cut.", "The surface energy isn't converged with thickness, or else the two slabs' spins or orbitals are in different states: a thinner slab gives 0.95 J/m².", "The gap at the face isn't converged with thickness: a thinner slab's is at most 3.25 eV.", "The surface stress isn't converged with thickness: a thinner slab gives 0.4 N/m.", "The remaining notes are on the crystal's structure and ground state.", "In rougher runs, whose k-points may differ, another magnetic order lies only 2.7 meV per Mn above the one that is given, and has a gap in r²SCAN+U that is about 0.4 eV narrower."]}, "run_times": {"this_property": ["The learned potential PET-OMat, first guess at the structure, which DFT may not use (54 atoms): 17 s on 4 vCPUs (AMD EPYC).", "The learned potential PET-OMat, screening and relaxations of candidate slabs, 8 runs: from 9 s (at most 96 atoms) to 26 min (at most 200 atoms, 12 faces) on 16 vCPUs (AMD EPYC), summing to 47 min.", "r²SCAN+U relaxation in a fixed cell, 7 runs (spin-polarised, cell with vacuum): from 2.5 min (108 atoms, 6 k-points, 8 steps) to 14 min (162 atoms, 4 k-points, 14 steps) on 16 vCPUs, summing to 37 min.", "r²SCAN+U single point, 14 runs (spin-polarised): from 22 s (54 atoms, 24 k-points) to 5.5 min (162 atoms, 9 k-points, cell with vacuum) on 16 vCPUs, summing to 33 min.", "r²SCAN+U single point with band energies, 5 runs (spin-polarised): from 19 s (54 atoms, 12 k-points, bands at 1 k-point) to 20 min (162 atoms, 6 k-points, bands at 17 k-points, cell with vacuum) on 16 vCPUs (Intel Xeon), summing to 47 min.", "HSE06 single point with band energies (54 atoms, 12 k-points, bands at 1 k-point, spin-polarised): 96 s on 32 vCPUs (Intel Xeon).", "HSE06 single point, 2 runs (108 atoms, 4 k-points, spin-polarised, cell with vacuum): 11 to 16 min each on 16 vCPUs (Intel Xeon).", "Together these used 52 vCPU-hours.", "These runs were for 5 cuts of its faces together."]}}